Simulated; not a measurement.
{"formula": "RbTl2U3Se8", "space_group": "Cm", "property": "orbital make-up of the electronic states", "method": {"name": "r²SCAN+rVV10, with Löwdin's projections of the states", "program": "our DFT code", "known_error": "In our tests on 61 crystals, our DFT code and VASP agreed within 0.05 eV on a centre and 1 point on a share nine times in ten, but another choice of orbitals often changes a share by 10 to 60% of itself, and typically moves a centre by 0.1 eV, or by 0.3 for an early metal's d and 0.7 for a metal's p."}, "notes": ["Our DFT code projects the states on free atoms' orbitals, made orthogonal by Löwdin's method, and our own script averages over energy, so counts and shares are approximate.", "A shell's centre is the mean energy of the middle 80% of its filled states, over all its element's atoms, and its marks are the means around their 10% and 90% points. Its count includes its share of the bonds, so a formally empty shell has one too.", "Energies are from the Fermi level, and states are counted down to −12 eV, or −17 for Rb 4p, Tl 6s, Tl 6p, U 6d and Se 4p. A shell may have gaps between its marks, so its centre is a mean and needn't be a level. Weight in a distant band can pull a mark far out, and the centre too.", "In reality the 5f states of U are much changed by spin–orbit coupling and by correlation, which are left out, so their figures are only a rough guide.", "Densities of states are of both spins, and are converged to about 5%, except beside narrow peaks and in dips. Those at the Fermi level are averaged over about 0.1 eV, so beside a steep edge they take in its tail.", "The empty d shell of Rb isn't projected on, though those of Ca, Sr and Ba are. So the other atoms' figures take in part of that weight, and can read up to about a fifth higher than they would beside one of those three.", "The rest of the states lies in shells that aren't named, such as most elements' outer s, or in no orbital, as between the atoms. Most metals' empty p shells aren't projected on, so their neighbours' counts and shares take in part of that weight.", "The d shell of U is wide enough to take in part of the neighbours' states, so its weight in the filled states and at the Fermi level can be too high.", "These states are calculated without spin–orbit coupling, which would split Rb 4p, Se 4p and Tl 6p.", "The remaining notes are on the crystal's structure and ground state.", "A partly filled 5f shell has several states in r²SCAN, and a calculation can end in one that is up to 0.1 eV per atom above the lowest, with another gap and another ranking of the magnetic orders. An order of the 5f electrons can distort a crystal far more here than it really does: in our tests it strained a cubic one by 3.5%.", "The ground state's moments on uranium are the spins alone, without the orbital moments that spin–orbit coupling brings. The real moments on uranium, and their order, may be quite different, or they may vanish.", "r²SCAN puts the filled 5f levels of uranium too high and the empty ones too low, which can close a gap, and then makes its magnetic order unreliable.", "r²SCAN+rVV10 can give a metal moments that are too large, or that the real one lacks, and can choose the wrong order."], "caution": "The crystal's structure or ground state is in some doubt; see the notes after the results.", "structure": {"cell": {"a": 14.222, "b": 8.506, "c": 10.212, "beta": 129.57}, "sites": [["Rb", "2a", 0, 0, 0], ["Tl", "2a", 0.2895, 0, 0.9893], ["Tl", "2a", 0.6145, 0, 0.1405], ["U", "2a", 0.2847, 0, 0.5458], ["U", "4b", 0.0312, 0.2519, 0.5373], ["Se", "2a", 0.0144, 0, 0.6948], ["Se", "2a", 0.027, 0, 0.3463], ["Se", "2a", 0.5402, 0, 0.7376], ["Se", "2a", 0.5519, 0, 0.3815], ["Se", "4b", 0.2782, 0.2174, 0.335], ["Se", "4b", 0.2856, 0.2231, 0.7454]], "relaxed_in": "r²SCAN+rVV10", "starting_structure": "a calculated one from the Alexandria database"}, "values": {"filled_shells": {"Rb 4p": {"electrons_per_atom": 6.0, "centre_eV": -11.04, "lower_mark_eV": -11.3, "upper_mark_eV": -10.9}, "Tl 6s": {"electrons_per_atom": 1.9, "centre_eV": -4.77, "lower_mark_eV": -5.9, "upper_mark_eV": -1.1}, "Tl 6p": {"electrons_per_atom": 1.0, "centre_eV": null, "lower_mark_eV": null, "upper_mark_eV": -1.2}, "U 6d": {"electrons_per_atom": 2.4, "centre_eV": null, "lower_mark_eV": null, "upper_mark_eV": -1.8}, "U 5f": {"electrons_per_atom": 2.8, "centre_eV": -0.93, "lower_mark_eV": -2.2, "upper_mark_eV": -0.2}, "Se 4p": {"electrons_per_atom": 4.4, "centre_eV": -2.33, "lower_mark_eV": -3.7, "upper_mark_eV": -1.2}}, "states_at_the_fermi_level_per_eV_per_atom": 0.11, "mean_states_per_eV_per_atom_in_ranges_from_the_fermi_level": {"−1.5 to 0 eV": 0.67, "−0.3 to 0 eV": 0.48, "0 to 0.3 eV": 0.14, "0 to 1.5 eV": 0.7}, "shares_at_the_fermi_level_percent": {"U 5f": 83, "Se 4p": 8, "U 6d": 6, "Tl 6p": 1, "the rest": 2}, "states_at_the_fermi_level_per_eV_per_atom_of_its_element": {"Tl 6s": 0.003, "Tl 6p": 0.005, "U 6d": 0.031, "U 5f": 0.42, "Se 4p": 0.015}}, "ground_state": {"method": "r²SCAN+rVV10", "program": "our DFT code", "energy_above_hull_meV_per_atom": 71, "magnetic_order": "ferromagnetic", "kind_of_order_is_decided_in_this_method": false}, "notes_on_the_results": {"notes": ["Part of Tl 6p lies far down, among the s bands, which pull its lower mark down to −12.2 eV, and can pull its centre too, which comes out at −3.66 eV, so neither is given as a value.", "Part of U 6d lies far down, among the s bands, which pull its lower mark down to −12.5 eV, and can pull its centre too, which comes out at −4.13 eV, so neither is given as a value.", "Within 1.5 eV of the Fermi level the density of states, per eV and atom and averaged over about 0.1 eV, is highest (2.76) at the upper end of that range. Within 1.5 eV of the Fermi level it is lowest (0.093) at +0.05 eV.", "The remaining notes are on the crystal's structure and ground state.", "The crystal's relaxation began in space group R3m with 14 atoms in the primitive cell, and didn't keep that symmetry.", "The magnetic order is undecided, since an order that lay near or below parallel spins in rougher runs has no final run on this structure.", "The ground state's bands, in r²SCAN+rVV10, touch or overlap only slightly, and that functional can close a real gap.", "Spin–orbit coupling takes the ground state's density of states at the Fermi level from 0.11 to 0.15 per eV per atom."]}, "run_times": {"this_property": ["Our DFT code, r²SCAN+rVV10 single point with density of states (28 atoms, 75 k-points, 405-point k-mesh for the density of states, spin-polarised): 42 min on 16 vCPUs (Intel Xeon)."]}}